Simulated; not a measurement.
{"formula": "ThPd5Cu2", "space_group": "I4/mmm", "property": "relaxed structure and formation energy", "method": {"name": "r²SCAN", "program": "our DFT code", "known_error": "On alloys and other crystals with few anions or none in our tests, it missed measured formation enthalpies by 0.05 eV per atom and volumes by 1.5% on average. Its competing phases and elements may have used any of our builds. Put on one zero, their energies agreed within 0.13 meV per atom in nine of ten, but about one magnetic run in fifty ended in another state."}, "notes": ["A learned potential took the relaxation's first steps, and DFT finished it. No distortion of lower symmetry was looked for, except any that an order of spins or orbitals brings, so the crystal may be unstable against one.", "The values with spin–orbit coupling rest on a further run, with no atom moved. All the others leave it out. In our tests on ThN and ThTe, the coupling raised the formation energy by 0.01 eV per atom in our DFT code, but by 0.06 and 0.03 in VASP.", "The hull is built from a list of measured and predicted phases of these elements, in the same method. Most of those were relaxed by a learned potential and then loosely by DFT, which in a few left the potential's cell as it was.", "In our tests the cohesive energies of 22 transition metals missed by 0.4 eV per atom on average, and a compound carries its elements' errors in proportion.", "In our tests the cohesive energies of Th to Cm missed by up to 1 eV per atom.", "The states at the Fermi level are averaged over about 0.1 eV.", "A label such as Pd1 counts that element's sites, in the structure's order.", "The formation energy is relative to fcc Th, fcc Pd (ferromagnetic in r²SCAN, unlike the real metal; the moments lower that metal by about 10 meV per Pd atom) and fcc Cu.", "Our list of phases has no other structure of this formula, so none was compared.", "Thorium has no stable isotope, so this crystal is radioactive."], "structure": {"cell": {"a": 4.215, "c": 14.208}, "sites": [["Th", "2a", 0, 0, 0], ["Pd", "2b", 0, 0, 0.5], ["Pd", "8g", 0, 0.5, 0.1421], ["Cu", "4e", 0, 0, 0.2515]], "relaxed_in": "r²SCAN", "before_relaxation": {"source": "a guess, made by putting other elements into another crystal's structure, and relaxing or resizing it with learned potentials", "space_group": "I4/mmm", "cell": {"a": 4.155, "c": 14.764}, "sites": [["Th", "2a", 0, 0, 0], ["Pd", "2b", 0, 0, 0.5], ["Pd", "8g", 0, 0.5, 0.1394], ["Cu", "4e", 0, 0, 0.2517]]}}, "values": {"formation_energy_eV_per_atom": -0.562, "energy_above_hull_meV_per_atom": 0, "cohesive_energy_eV_per_atom": 4.84, "band_gap_eV": 0.0, "states_at_fermi_level_per_eV_per_atom": 0.22, "unenhanced_sommerfeld_coefficient_mJ_per_K2_per_mol_of_atoms": 0.51, "density_g_per_cm3": 11.72, "volume_Å3_per_atom": 15.78, "magnetic_order": "none", "formation_energy_with_spin_orbit_eV_per_atom": -0.567, "band_gap_with_spin_orbit_eV": 0.0, "states_at_fermi_level_with_spin_orbit_per_eV_per_atom": 0.25, "dimensions_of_bonding": 3, "is_polar": false, "nearest_neighbours_Å": {"Pd–Cu": 2.59, "Pd–Pd": 2.92, "Th–Pd": 2.92}, "neighbours": {"Th": "12 Pd (8 at 2.92 and 4 at 2.98 Å) [cuboctahedron]", "Pd1": "8 Pd at 2.92 Å and 4 Th at 2.98 Å [cuboctahedron]", "Pd2": "4 Cu (2 at 2.59 and 2 at 2.62 Å), 2 Th at 2.92 Å and 7 Pd (2 at 2.92, 4 at 2.98 and 1 at 3.07 Å)", "Cu": "8 Pd (4 at 2.59 and 4 at 2.62 Å) and 4 Cu at 2.98 Å [distorted cuboctahedron]"}, "shortest_distances_of_other_pairs_Å": {"Th–Cu": 3.57}, "lowest_mixture_of_other_formulas": [{"formula": "ThPd6Cu6", "space_group": "Immm", "share_of_atoms": 0.406, "formation_energy_eV_per_atom": -0.376, "structure_is_from": "OQMD"}, {"formula": "ThPd4", "space_group": "Imma", "share_of_atoms": 0.391, "formation_energy_eV_per_atom": -0.809, "structure_is_from": "Alexandria"}, {"formula": "ThPd8Cu4", "space_group": "I4/mmm", "share_of_atoms": 0.203, "formation_energy_eV_per_atom": -0.393, "structure_is_from": "Alexandria"}], "energy_above_that_mixture_meV_per_atom": -14}, "notes_on_the_results": {"notes": ["The relaxed crystal is itself among the listed phases, one built by analogy with a form of ThPd₅Ag₂.", "No lower state came from starting with parallel spins.", "Its electrons could fill whole bands, but these overlap the next by at least 1.28 eV."]}, "run_times": {"relaxation_and_ground_state": ["The learned potential PET-MAD, first guess at the structure, which DFT may not use (8 atoms): 10 s on 4 vCPUs (Intel Xeon).", "Our DFT code, r²SCAN single point, 5 runs (8 atoms): from 12 s (64 k-points, spin-polarised) to 22 s (800 k-points) on 4 vCPUs (Intel Xeon), summing to 82 s.", "Our DFT code, r²SCAN relaxation (8 atoms, 400 k-points, 6 steps): 43 s on 4 vCPUs (Intel Xeon).", "Our DFT code, r²SCAN relaxation (8 atoms, 800 k-points, 4 steps): 18 s on 16 vCPUs (Intel Xeon).", "Our DFT code, r²SCAN single point with band energies (8 atoms, 400 k-points, bands at 172 k-points): 40 s on 4 vCPUs (Intel Xeon).", "Our DFT code, r²SCAN single point with density of states (8 atoms, 147 k-points, 1,176-point k-mesh for the density of states): 24 s on 4 vCPUs (Intel Xeon).", "Our DFT code, r²SCAN+SOC single point with density of states (8 atoms, 147 k-points, 1,176-point k-mesh for the density of states): 25 s on 16 vCPUs (Intel Xeon).", "Together these used 25 vCPU-minutes."]}}